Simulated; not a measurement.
{"formula": "Ag4Au2Ga", "space_group": "Cmmm", "property": "Mössbauer parameters", "of": {"nucleus": "197Au"}, "method": {"name": "r²SCAN", "program": "dft", "known_error": "Those of linear gold(I) were 11 to 38% too small, and those of square-planar gold(III) up to 1.9 mm/s off, most of all where the measured one is near zero."}, "notes": ["Spin–orbit coupling is left out, which can move the gradients at and beside Au. In our tests it moved some heavy elements' by next to nothing, and Bi's in Bi₂Se₃ by over half."], "values": {"sites": {"Au": {"isomer_shift_mm_per_s": null, "quadrupole_splitting_mm_per_s": -0.4, "Vzz_1e21_V_per_m2": -3.66, "asymmetry": 0.34, "Vzz_axis": "along a"}}}, "structure": {"cell": {"a": 7.69, "b": 8.159, "c": 4.095}, "sites": [["Ag", "4e", 0.25, 0.25, 0], ["Ag", "4h", 0.3159, 0, 0.5], ["Au", "4j", 0, 0.2, 0.5], ["Ga", "2a", 0, 0, 0]], "relaxed_in": "r²SCAN", "starting_structure": "a calculated one from the Alexandria database"}, "ground_state": {"method": "r²SCAN", "program": "dft", "energy_above_hull_meV_per_atom": 84, "magnetic_order": "none"}, "notes_on_the_results": {"notes": ["The parameters are for atoms at rest. Velocities are for the γ ray of 77.3 keV. The splitting has the sign of eQVzz, for the ground level's tabulated quadrupole moment Q of +547 mb (Stone, IAEA, INDC(NDS)-0833, 2021).", "At Au the isomer shift comes out as +2.34 mm/s.", "By Löwdin's projections in the DFT code, Au's d orbitals hold 9.71 electrons, and dxy + dx²−y² − (dxz + dyz)/2 − dz² is −0.04, with z along the axis of Vzz. These counts move charge from anions to cations, so they compare only between sites with like neighbours, and to about 0.03 electron. A positive imbalance makes Vzz more positive, but uneven p orbitals, which aren't counted, often outweigh it.", "The isomer shift is against a source in Pt, from the density at the nucleus by a straight line that is fitted to the measured shifts of 12 sites. It misses those by nearly a fifth of their range, so the shift isn't given as a value."]}, "run_times": {"this_property": ["r²SCAN single point with electric field gradients (7 atoms, 3,146 k-points): 67 s on 4 vCPUs (Intel Xeon).", "r²SCAN single point with electric field gradients on a coarser k-mesh as a check (7 atoms, 1,458 k-points): 80 s on 4 vCPUs (Intel Xeon).", "r²SCAN single point (7 atoms, 700 k-points): 44 s on 4 vCPUs (Intel Xeon).", "Together these used 13 vCPU-minutes."]}}